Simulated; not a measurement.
{"formula": "Ti5PtZn4", "space_group": "P4/mmm", "property": "relaxed structure and formation energy", "method": {"name": "r²SCAN", "program": "dft", "known_error": "On alloys and other crystals with few anions or none in our tests, it missed measured formation enthalpies by 0.05 eV per atom and volumes by 1.5% on average. Its competing phases and elements may have used any of our builds. Put on one zero, their energies agreed within 0.13 meV per atom in nine of ten, but about one magnetic run in fifty ended in another state."}, "notes": ["A learned potential took the relaxation's first steps, and DFT finished it. No distortion of lower symmetry was looked for, except any that an order of spins or orbitals brings, so the crystal may be unstable against one.", "The values with spin–orbit coupling rest on a further run, with no atom moved and the spins started along c. All the others leave it out.", "The hull is built from a list of measured and predicted phases of these elements, in the same method. Most of those were relaxed by a learned potential and then loosely by DFT, which in a few left the potential's cell as it was.", "In our tests the cohesive energies of 22 transition metals missed by 0.4 eV per atom on average, and a compound carries its elements' errors in proportion.", "The states at the Fermi level are averaged over about 0.1 eV.", "A label such as Ti1 counts that element's sites, in the structure's order.", "The formation energy is relative to ω-Ti (lower in r²SCAN than its usual form), fcc Pt and hcp Zn.", "Our list of phases has no other structure of this formula, so none was compared.", "r²SCAN can give a metal moments that are too large, or that the real one lacks, and can choose the wrong order."], "caution": "Some of these results are doubtful; see the notes after them.", "structure": {"cell": {"a": 3.197, "c": 15.066}, "sites": [["Ti", "1a", 0, 0, 0], ["Ti", "2g", 0, 0, 0.2004], ["Ti", "2g", 0, 0, 0.3993], ["Pt", "1d", 0.5, 0.5, 0.5], ["Zn", "2h", 0.5, 0.5, 0.1], ["Zn", "2h", 0.5, 0.5, 0.2985]], "relaxed_in": "r²SCAN", "before_relaxation": {"source": "a calculated one from the Alexandria database", "space_group": "P4/mmm", "cell": {"a": 3.206, "c": 15.21}, "sites": [["Ti", "1a", 0, 0, 0], ["Ti", "2g", 0, 0, 0.1999], ["Ti", "2g", 0, 0, 0.3997], ["Pt", "1d", 0.5, 0.5, 0.5], ["Zn", "2h", 0.5, 0.5, 0.0995], ["Zn", "2h", 0.5, 0.5, 0.2986]]}}, "values": {"formation_energy_eV_per_atom": -0.364, "energy_above_hull_meV_per_atom": 88, "cohesive_energy_eV_per_atom": 3.86, "band_gap_eV": 0.0, "states_at_fermi_level_per_eV_per_atom": 0.48, "unenhanced_sommerfeld_coefficient_mJ_per_K2_per_mol_of_atoms": 1.13, "density_g_per_cm3": 7.51, "volume_Å3_per_atom": 15.4, "magnetic_order": "antiferromagnetic", "kind_of_order_is_decided_in_this_method": true, "net_moment_μB_per_formula_unit": 0.0, "formation_energy_with_spin_orbit_eV_per_atom": -0.363, "band_gap_with_spin_orbit_eV": 0.0, "states_at_fermi_level_with_spin_orbit_per_eV_per_atom": 0.5, "dimensions_of_bonding": 3, "is_polar": false, "nearest_neighbours_Å": {"Ti–Zn": 2.7, "Ti–Pt": 2.72}, "neighbours": {"Ti1": "8 Zn at 2.72 Å and 6 Ti (2 at 3.02 and 4 at 3.20 Å)", "Ti2": "8 Zn (4 at 2.70 and 4 at 2.72 Å) and 6 Ti (1 at 3.00, 1 at 3.02 and 4 at 3.20 Å)", "Ti3": "4 Pt at 2.72 Å, 4 Zn at 2.72 Å and 6 Ti (1 at 3.00, 1 at 3.03 and 4 at 3.20 Å)", "Pt": "8 Ti at 2.72 Å, 2 Zn at 3.04 Å and 4 Pt at 3.20 Å", "Zn1": "8 Ti at 2.72 Å and 6 Zn (1 at 2.99, 1 at 3.01 and 4 at 3.20 Å)", "Zn2": "8 Ti (4 at 2.70 and 4 at 2.72 Å), 5 Zn (1 at 2.99 and 4 at 3.20 Å) and 1 Pt at 3.04 Å"}, "lowest_mixture_of_other_formulas": [{"formula": "TiZn2", "space_group": "P6_3/mmc", "share_of_atoms": 0.6, "formation_energy_eV_per_atom": -0.29, "structure_is_from": "the Materials Project"}, {"formula": "Ti3Pt", "space_group": "Pm-3n", "share_of_atoms": 0.4, "formation_energy_eV_per_atom": -0.694, "structure_is_from": "the Materials Project"}], "energy_above_that_mixture_meV_per_atom": 88}, "notes_on_the_results": {"notes": ["In its magnetic order, a distortion strains the crystal by up to 2.0%, which is averaged out in the structure that is given."]}, "run_times": {"relaxation_and_ground_state": ["The learned potential PET-MAD, first guess at the structure, which DFT may not use (10 atoms): 11 s on 4 vCPUs (Intel Xeon).", "r²SCAN single point, 15 runs (10 atoms): from 13 s (256 k-points, light settings) to 2.5 min (576 k-points, spin-polarised) on 4 vCPUs, summing to 13 min.", "r²SCAN single point, 16 runs (20 atoms, spin-polarised): from 8 s (128 k-points, light settings) to 66 s (288 k-points) on 16 vCPUs, summing to 6.6 min.", "r²SCAN relaxation, 3 runs (spin-polarised): from 22 s (10 atoms, 576 k-points, 6 steps) to 88 s (20 atoms, 288 k-points, 5 steps) on 16 vCPUs, summing to 2.3 min.", "r²SCAN single point, 5 runs (20 atoms, 128 k-points, spin-polarised, light settings): 25 s to 6.0 min each on 16 vCPUs, summing to 8.0 min.", "r²SCAN single point with band energies (20 atoms, 288 k-points, bands at 158 k-points, spin-polarised): 49 s on 16 vCPUs (AMD EPYC).", "r²SCAN single point with density of states (20 atoms, 72 k-points, 576-point k-mesh for the density of states, spin-polarised): 46 s on 16 vCPUs (Intel Xeon).", "r²SCAN+SOC single point with density of states (20 atoms, 72 k-points, 576-point k-mesh for the density of states): 3.1 min on 16 vCPUs (Intel Xeon).", "Together these used 6.6 vCPU-hours."]}}